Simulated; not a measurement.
{"series": "The ions of WF₂₋ₙ(OH)ₙ, in the gas", "what_changes": "the number of F ligands that OH replaces, n", "about": "These values are gathered from the members' own records, and the series may have further members that aren't given here. A pair of members is compared in the methods that have both. The methods disagree on it if two put it in opposite orders, each by more than any stated margin, and it's otherwise too close to tell if one is within that margin. Signs are counted likewise. A percentage is null where the mean size is within the margin. Agreement between methods doesn't show that they're right.", "quantities": [{"quantity": "the vertical ionisation energy, in eV", "methods_and_checks": ["Single points in PySCF, in a triple-zeta basis with diffuse functions (quadruple zeta for CCSD(T)), on ωB97X-D3(BJ) structures, with a shared spin–orbit shift and, unless the value is vertical, zero-point energy. A member may never have been made. The check that follows covers only the members that are marked as within it. On 24 measured vertical ionisation energies of transition metals' compounds (d⁰ and d¹⁰ halides and oxides, metallocenes and two carbonyls), ωB97M-V is off by a mean of 0.22 eV (2.3%), which passes the limit of 5% that was set beforehand, as do its trends."], "members": [{"member": "WF2", "note": "The methods disagree on the spin of WF2: the singlet is lower in r²SCAN-D4, by up to 0.13 eV. The relaxed WF2 is taken as the triplet in every method. The methods disagree on the spin of WF2: the quintet is lower in r²SCAN-D4, by up to 0.09 eV. The relaxed WF2 is taken as the triplet in every method.", "ωB97M-V": 8.87, "PBE0-D3(BJ)": 8.48, "r²SCAN-D4": 8.24, "B2GP-PLYP-D3(BJ)": 8.66, "CCSD(T)": 8.62}, {"member": "WF(OH)", "note": "The methods disagree on the spin of WF(OH): the singlet is lower in r²SCAN-D4, by up to 0.12 eV. The relaxed WF(OH) is taken as the triplet in every method.", "ωB97M-V": 7.93, "PBE0-D3(BJ)": 7.54, "r²SCAN-D4": 7.3, "B2GP-PLYP-D3(BJ)": 7.72, "CCSD(T)": 7.68}, {"member": "W(OH)2", "note": "The methods disagree on the spin of W(OH)2: the singlet is lower in r²SCAN-D4, by up to 0.12 eV. The relaxed W(OH)2 is taken as the triplet in every method.", "ωB97M-V": 7.26, "PBE0-D3(BJ)": 6.86, "r²SCAN-D4": 6.63, "B2GP-PLYP-D3(BJ)": 7.04, "CCSD(T)": 7.02}], "agreement": {"margin": 0.05, "all methods": {"on_each_member's_sign": {"agree": 3, "disagree": 0}, "on_each_pair's_order": {"agree": 3, "disagree": 0}}, "PBE0-D3(BJ) against ωB97M-V": {"on_each_member's_sign": {"agree": 3, "disagree": 0}, "on_each_pair's_order": {"agree": 3, "disagree": 0}, "mean_difference": -0.393, "mean_absolute_difference_as_percent_of_the_mean_size": 4.9, "mean_absolute_difference_in_changes_between_members_as_percent_of_their_mean_size": 0.6}, "r²SCAN-D4 against ωB97M-V": {"on_each_member's_sign": {"agree": 3, "disagree": 0}, "on_each_pair's_order": {"agree": 3, "disagree": 0}, "mean_difference": -0.63, "mean_absolute_difference_as_percent_of_the_mean_size": 7.9, "mean_absolute_difference_in_changes_between_members_as_percent_of_their_mean_size": 0.0}, "B2GP-PLYP-D3(BJ) against ωB97M-V": {"on_each_member's_sign": {"agree": 3, "disagree": 0}, "on_each_pair's_order": {"agree": 3, "disagree": 0}, "mean_difference": -0.213, "mean_absolute_difference_as_percent_of_the_mean_size": 2.7, "mean_absolute_difference_in_changes_between_members_as_percent_of_their_mean_size": 0.6}, "CCSD(T) against ωB97M-V": {"on_each_member's_sign": {"agree": 3, "disagree": 0}, "on_each_pair's_order": {"agree": 3, "disagree": 0}, "mean_difference": -0.247, "mean_absolute_difference_as_percent_of_the_mean_size": 3.1, "mean_absolute_difference_in_changes_between_members_as_percent_of_their_mean_size": 0.6}}}, {"quantity": "the adiabatic ionisation energy, in eV", "methods_and_checks": ["Single points in PySCF, in a triple-zeta basis with diffuse functions (quadruple zeta for CCSD(T)), on ωB97X-D3(BJ) structures, with a shared spin–orbit shift and, unless the value is vertical, zero-point energy. A member may never have been made. Each ion has the lowest form that any start reached. Other isomers weren't searched for, and may lie lower. The check that follows covers only the members that are marked as within it. On 23 measured adiabatic ionisation energies of transition metals' compounds (small oxides, carbonyls, Cp compounds and three monofluorides), ωB97M-V is off by a mean of 0.22 eV (2.9%), which passes the limit of 5% that was set beforehand, as do its trends."], "members": [{"member": "WF2", "note": "The methods disagree on the spin of WF2: the singlet is lower in r²SCAN-D4, by up to 0.13 eV. The relaxed WF2 is taken as the triplet in every method. The methods disagree on the spin of WF2: the quintet is lower in r²SCAN-D4, by up to 0.09 eV. The relaxed WF2 is taken as the triplet in every method.", "ωB97M-V": 8.76, "PBE0-D3(BJ)": 8.36, "r²SCAN-D4": 8.12, "B2GP-PLYP-D3(BJ)": 8.57, "CCSD(T)": 8.54}, {"member": "WF(OH)", "note": "The methods disagree on the spin of WF(OH): the singlet is lower in r²SCAN-D4, by up to 0.12 eV. The relaxed WF(OH) is taken as the triplet in every method.", "ωB97M-V": 7.87, "PBE0-D3(BJ)": 7.47, "r²SCAN-D4": 7.24, "B2GP-PLYP-D3(BJ)": 7.67, "CCSD(T)": 7.65}, {"member": "W(OH)2", "note": "The methods disagree on the spin of W(OH)2: the singlet is lower in r²SCAN-D4, by up to 0.12 eV. The relaxed W(OH)2 is taken as the triplet in every method.", "ωB97M-V": 7.22, "PBE0-D3(BJ)": 6.82, "r²SCAN-D4": 6.6, "B2GP-PLYP-D3(BJ)": 7.01, "CCSD(T)": 6.99}], "agreement": {"margin": 0.05, "all methods": {"on_each_member's_sign": {"agree": 3, "disagree": 0}, "on_each_pair's_order": {"agree": 3, "disagree": 0}}, "PBE0-D3(BJ) against ωB97M-V": {"on_each_member's_sign": {"agree": 3, "disagree": 0}, "on_each_pair's_order": {"agree": 3, "disagree": 0}, "mean_difference": -0.4, "mean_absolute_difference_as_percent_of_the_mean_size": 5.0, "mean_absolute_difference_in_changes_between_members_as_percent_of_their_mean_size": 0.0}, "r²SCAN-D4 against ωB97M-V": {"on_each_member's_sign": {"agree": 3, "disagree": 0}, "on_each_pair's_order": {"agree": 3, "disagree": 0}, "mean_difference": -0.63, "mean_absolute_difference_as_percent_of_the_mean_size": 7.9, "mean_absolute_difference_in_changes_between_members_as_percent_of_their_mean_size": 1.3}, "B2GP-PLYP-D3(BJ) against ωB97M-V": {"on_each_member's_sign": {"agree": 3, "disagree": 0}, "on_each_pair's_order": {"agree": 3, "disagree": 0}, "mean_difference": -0.2, "mean_absolute_difference_as_percent_of_the_mean_size": 2.5, "mean_absolute_difference_in_changes_between_members_as_percent_of_their_mean_size": 1.3}, "CCSD(T) against ωB97M-V": {"on_each_member's_sign": {"agree": 3, "disagree": 0}, "on_each_pair's_order": {"agree": 3, "disagree": 0}, "mean_difference": -0.223, "mean_absolute_difference_as_percent_of_the_mean_size": 2.8, "mean_absolute_difference_in_changes_between_members_as_percent_of_their_mean_size": 0.6}}}, {"quantity": "the adiabatic electron affinity, in eV", "methods_and_checks": ["Single points in PySCF, in a triple-zeta basis with diffuse functions (quadruple zeta for CCSD(T)), on ωB97X-D3(BJ) structures, with a shared spin–orbit shift and, unless the value is vertical, zero-point energy. A member may never have been made. Each ion has the lowest form that any start reached. Other isomers weren't searched for, and may lie lower. The check that follows covers only the members that are marked as within it. On 36 measured adiabatic electron affinities of transition metals' compounds (mostly oxides and carbonyls, with only two halides), ωB97M-V is off by a mean of 0.20 eV (9.8%), which passes the limit of 12% that was set beforehand, as do its trends."], "members": [{"member": "WF2", "note": "The methods disagree on the spin of WF2: the singlet is lower in r²SCAN-D4, by up to 0.13 eV. The relaxed WF2 is taken as the triplet in every method. The methods disagree on the spin of WF2: the quintet is lower in r²SCAN-D4, by up to 0.09 eV. The relaxed WF2 is taken as the triplet in every method. Its own record has more doubts.", "ωB97M-V": 0.95, "PBE0-D3(BJ)": 1.06, "r²SCAN-D4": 1.07, "B2GP-PLYP-D3(BJ)": 0.96, "CCSD(T)": 1.07}, {"member": "WF(OH)", "note": "The methods disagree on the spin of WF(OH): the singlet is lower in r²SCAN-D4, by up to 0.12 eV. The relaxed WF(OH) is taken as the triplet in every method.", "ωB97M-V": 0.7, "PBE0-D3(BJ)": 0.82, "r²SCAN-D4": 0.84, "B2GP-PLYP-D3(BJ)": 0.7, "CCSD(T)": 0.84}, {"member": "W(OH)2", "note": "The methods disagree on the spin of W(OH)2: the singlet is lower in r²SCAN-D4, by up to 0.12 eV. The relaxed W(OH)2 is taken as the triplet in every method.", "ωB97M-V": 0.36, "PBE0-D3(BJ)": 0.49, "r²SCAN-D4": 0.53, "B2GP-PLYP-D3(BJ)": 0.35, "CCSD(T)": 0.52}], "agreement": {"margin": 0.05, "all methods": {"on_each_member's_sign": {"agree": 3, "disagree": 0}, "on_each_pair's_order": {"agree": 3, "disagree": 0}}, "PBE0-D3(BJ) against ωB97M-V": {"on_each_member's_sign": {"agree": 3, "disagree": 0}, "on_each_pair's_order": {"agree": 3, "disagree": 0}, "mean_difference": 0.12, "mean_absolute_difference_as_percent_of_the_mean_size": 17.9, "mean_absolute_difference_in_changes_between_members_as_percent_of_their_mean_size": 3.4}, "r²SCAN-D4 against ωB97M-V": {"on_each_member's_sign": {"agree": 3, "disagree": 0}, "on_each_pair's_order": {"agree": 3, "disagree": 0}, "mean_difference": 0.143, "mean_absolute_difference_as_percent_of_the_mean_size": 21.4, "mean_absolute_difference_in_changes_between_members_as_percent_of_their_mean_size": 8.5}, "B2GP-PLYP-D3(BJ) against ωB97M-V": {"on_each_member's_sign": {"agree": 3, "disagree": 0}, "on_each_pair's_order": {"agree": 3, "disagree": 0}, "mean_difference": 0.0, "mean_absolute_difference_as_percent_of_the_mean_size": 1.0, "mean_absolute_difference_in_changes_between_members_as_percent_of_their_mean_size": 3.4}, "CCSD(T) against ωB97M-V": {"on_each_member's_sign": {"agree": 3, "disagree": 0}, "on_each_pair's_order": {"agree": 3, "disagree": 0}, "mean_difference": 0.14, "mean_absolute_difference_as_percent_of_the_mean_size": 20.9, "mean_absolute_difference_in_changes_between_members_as_percent_of_their_mean_size": 6.8}}}, {"quantity": "the peak of the total cross section for ionisation by electrons, in Å²", "methods_and_checks": ["The binary-encounter-Bethe (BEB) model, on PySCF's Hartree–Fock orbitals with its threshold moved to DFT's ionisation energy, or on G₀W₀'s levels from ωB97X-D3(BJ). Both have core potentials beyond Ne. On 1 measured peak cross section of a transition metal's compound, BEB on Hartree–Fock's levels is off by 0.30 Å² (2.0%), but that is too few to judge."], "members": [{"member": "WF2", "note": "The methods disagree on the spin of WF2: the singlet is lower in r²SCAN-D4, by up to 0.13 eV. The relaxed WF2 is taken as the triplet in every method. The methods disagree on the spin of WF2: the quintet is lower in r²SCAN-D4, by up to 0.09 eV. The relaxed WF2 is taken as the triplet in every method.", "BEB on Hartree–Fock's levels": 6.32, "BEB on G₀W₀'s levels": 7.74}, {"member": "WF(OH)", "note": "The methods disagree on the spin of WF(OH): the singlet is lower in r²SCAN-D4, by up to 0.12 eV. The relaxed WF(OH) is taken as the triplet in every method.", "BEB on Hartree–Fock's levels": 7.53, "BEB on G₀W₀'s levels": 9.18}, {"member": "W(OH)2", "note": "The methods disagree on the spin of W(OH)2: the singlet is lower in r²SCAN-D4, by up to 0.12 eV. The relaxed W(OH)2 is taken as the triplet in every method.", "BEB on Hartree–Fock's levels": 8.87, "BEB on G₀W₀'s levels": 10.9}], "agreement": {"BEB on G₀W₀'s levels against BEB on Hartree–Fock's levels": {"on_each_member's_sign": {"agree": 3, "disagree": 0}, "on_each_pair's_order": {"agree": 3, "disagree": 0}, "mean_difference": 1.7, "mean_absolute_difference_as_percent_of_the_mean_size": 22.4, "mean_absolute_difference_in_changes_between_members_as_percent_of_their_mean_size": 23.9}}}, {"quantity": "the mean static electronic polarisability, in Å³", "methods_and_checks": ["ωB97M-V without its VV10 term, in PySCF, with all electrons in x2c-TZVPPall and diffuse functions. The polarisability is the electronic part alone, from the dipole in small static fields. The check that follows covers only the members that are marked as within it. On 16 measured polarisabilities (of hydrides, halides, three metallocenes and OsO4), ωB97M-V is off by a mean of 0.31 Å³ (3.6%), which passes the limit of 6% that was set beforehand, as do its trends."], "members": [{"member": "WF2", "note": "The methods disagree on the spin of WF2: the singlet is lower in r²SCAN-D4, by up to 0.13 eV. The relaxed WF2 is taken as the triplet in every method. The methods disagree on the spin of WF2: the quintet is lower in r²SCAN-D4, by up to 0.09 eV. The relaxed WF2 is taken as the triplet in every method.", "ωB97M-V": 7.38}, {"member": "WF(OH)", "note": "The methods disagree on the spin of WF(OH): the singlet is lower in r²SCAN-D4, by up to 0.12 eV. The relaxed WF(OH) is taken as the triplet in every method.", "ωB97M-V": 8.39}, {"member": "W(OH)2", "note": "The methods disagree on the spin of W(OH)2: the singlet is lower in r²SCAN-D4, by up to 0.12 eV. The relaxed W(OH)2 is taken as the triplet in every method.", "ωB97M-V": 9.4}]}]}